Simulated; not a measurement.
{"material": "amorphous SiO₂/largely crystalline HfO₂ with an oxide layer of 50% Be and 50% C, at 3.6×10¹⁴ cations/cm²", "family": "thinner and thicker dipole layers between amorphous silica and largely crystalline hafnia", "design": {"dopant": "Be", "codopant": "C", "share": 50, "cations": 4}, "added_cations_1e14_per_cm2": {"Be": 1.81, "C": 1.81}, "method": "Learned potentials made this structure. NEP89 quenched the two films, and PET-MAD relaxed them, and then, with every mass set to 25 u, melted the middle of the stack at 5000 K, held it at 3200 K for 4.5 ps, cooled it to 1400 K in 9 ps and then to 100 K, and relaxed it. r²SCAN at 500 eV (PAW, Γ point, dipole correction) then relaxed it for up to 12 steps, towards 0.12 eV/Å. Atoms tagged 0 stayed where the potentials put them, and those tagged 2 moved as one body. The undoped stacks' and crystalline oxides' values were calculated beforehand in the DFT code, with the same PAW files. A threshold shift is the vacuum step of a blank, which is the same stack with a layer of HfO₂, less this stack's. In trials with C alone, at eight cations a cell, no chain of bonds joined the silica to the hafnia in 12 of 16 cells. The shift of such a cell is that of two separate faces with the oxide between them, and not of a bonded gate stack. About half of the carbon was free CO₂. The blank's layer has as many cations as this one. What HSE06 adds to the blank is taken from a blank with eight. No cell was tested for whether bonds still join the silica to the hafnia.", "check_against_measurements": "At this dose the method failed its check. With La, Al and Y, mean shifts from the blank were 0.165 V off, where predicting no shift gives 0.166, though the three came out in the measured order. From the stack with no layer, which wasn't the check's zero, they were 0.05 V off. The measured values were interpolated or scaled from other doses, and the other elements and quantities are unchecked at this one. No measured shift was compared for Be. No measured shift was compared for C.", "limits": "There is no silicon channel, gate metal or fixed charge, and the layer was put at the interface by hand. The potentials have no explicit long-range electrostatics. PET-MAD's energies favour large dipoles more than r²SCAN's do, so it probably exaggerates differences between layers. The slab's free faces can set its gap. The melt's height is fixed by an assumed volume for each oxide, which the added thickness mostly repeats.", "note": "This is one small glass. Its step scatters from glass to glass by 0.6 to 1.2 V, depending on the layer, so only the mean of many is a prediction. A state's shares are as the DFT code divides it among the atoms, and another division would give other shares.", "zero_of_the_shifts": "The blank only adds HfO₂ to HfO₂, which should shift nothing, yet its vacuum step lies 0.21 ± 0.05 V from that of the stack with no layer, for an unknown cause. So the zero of these shifts is unsure by about that much, and those from the blank were mostly more negative than the measured ones. This layer's mean shift is negative from the blank and positive from the stack with no layer, so the calculation doesn't show which way it moves a threshold.", "threshold_shift_of_all_cells_V": {"mean": -0.078, "standard_error": 0.097, "cells": 120, "mean_from_the_stack_with_no_layer": 0.145}, "r2SCAN": {"vacuum_step_hafnia_less_silica_eV": -0.973, "slab_gap_eV": 4.297, "highest_filled_state_shares": {"O": 0.95, "Si": 0.0, "Hf": 0.05, "C": 0.0, "Be": 0.0}, "lowest_empty_state_shares": {"O": 0.39, "Si": 0.0, "Hf": 0.58, "C": 0.03, "Be": 0.0}, "threshold_shift_V": 0.014, "largest_force_left_eV_per_angstrom": 0.096, "dopants": {"Be": {"effective_coordination_number": 2.98, "oxygen_bond_angstrom": 1.54, "share_of_its_oxygens_on_Si": 0.33, "share_of_its_oxygens_on_Hf": 0.67}, "C": {"effective_coordination_number": 2.98, "oxygen_bond_angstrom": 1.283, "share_of_its_oxygens_on_Si": 0.17, "share_of_its_oxygens_on_Hf": 0.67}}, "Si_O_Si_bridges": 43, "oxygens_on_one_Si": 10, "O_O_bonds": 0}, "structure_from_the_learned_potentials": {"cell_angstrom": [10.5, 10.5, 28.0], "elements": "O O O Si O O Si Si O O O O O O Si O O Si Si O O O Si O O Si Si Si Si O O O Si Si O O O O O O O O O Si O Si O O O O O O Si Si Si O Si O Si O Si O O Si O Si Si O O O O O O O Hf O O O Hf O O O Hf O O O O Hf Hf Hf O Hf Hf Hf O Hf Hf O Hf O Hf Hf O O O Hf Hf O O O O O Hf O O O Hf O O O Hf Hf O Hf O Hf Hf O O O O O O O O O Hf O O O O O O O O O C O O Be Be C O O", "tags": "0010101110110011100001100000111101010111100011001100110001111111000011002121222112111212221121211121112122122111121222122221211111122211222212121111111111", "positions_angstrom": [[1.993, 1.491, 8.976], [4.124, 2.274, 7.579], [2.778, 9.729, 13.049], [9.264, 4.665, 6.055], [8.639, 9.425, 10.435], [5.684, 2.677, 5.548], [4.446, 10.083, 9.595], [4.592, 2.209, 10.889], [5.268, 8.839, 10.127], [8.797, 4.752, 7.609], [6.226, 8.315, 12.428], [0.73, 5.583, 9.562], [2.145, 7.383, 8.039], [10.11, 0.345, 8.731], [7.017, 5.815, 10.447], [0.991, 0.627, 11.888], [3.734, 3.224, 9.908], [0.971, 0.713, 7.969], [4.201, 2.12, 5.973], [4.209, 0.537, 5.611], [8.827, 8.846, 6.064], [3.515, 1.561, 11.95], [8.596, 0.094, 9.322], [0.707, 1.694, 6.686], [6.186, 9.282, 6.044], [2.077, 8.446, 6.806], [9.853, 7.606, 6.374], [4.667, 9.713, 6.432], [4.911, 7.921, 15.945], [10.037, 5.233, 11.916], [8.214, 6.846, 9.95], [6.723, 4.658, 9.337], [0.854, 7.152, 9.004], [10.415, 4.48, 10.488], [7.365, 2.613, 7.678], [7.476, 5.38, 11.944], [4.688, 10.034, 8.02], [2.996, 9.993, 10.378], [1.855, 7.232, 13.773], [0.32, 8.011, 10.278], [4.243, 8.067, 14.483], [10.065, 7.369, 8.001], [2.804, 2.816, 5.4], [7.881, 3.848, 8.596], [5.11, 0.982, 9.984], [7.428, 1.783, 11.682], [1.689, 9.894, 7.411], [1.978, 3.761, 7.677], [9.08, 7.598, 12.246], [5.549, 6.41, 10.617], [3.549, 8.567, 6.131], [7.71, 10.076, 8.068], [3.162, 8.195, 13.325], [9.212, 7.952, 10.667], [2.926, 2.761, 8.546], [8.186, 3.61, 5.382], [1.425, 3.113, 6.292], [3.706, 7.549, 11.964], [8.812, 6.008, 12.616], [7.9, 1.29, 10.173], [5.196, 7.794, 11.34], [8.718, 2.516, 12.328], [6.024, 2.683, 11.546], [2.551, 0.238, 11.771], [9.304, 6.249, 5.638], [7.235, 2.443, 6.056], [7.643, 9.903, 6.457], [7.726, 0.898, 5.766], [9.094, 3.783, 9.77], [1.004, 5.931, 15.348], [0.268, 4.088, 5.721], [0.856, 7.983, 5.823], [8.314, 4.877, 22.566], [9.535, 8.547, 18.931], [1.77, 3.124, 22.19], [8.555, 1.554, 16.776], [8.312, 1.378, 22.562], [0.299, 10.125, 20.805], [9.685, 8.374, 21.091], [4.02, 6.842, 16.725], [6.656, 0.769, 18.408], [0.297, 3.126, 20.803], [3.218, 6.52, 18.477], [6.879, 8.541, 18.565], [7.235, 4.861, 18.182], [3.022, 10.132, 20.607], [1.348, 7.233, 17.824], [1.771, 10.125, 22.192], [1.771, 6.624, 22.186], [7.022, 6.624, 22.194], [4.947, 9.431, 16.559], [0.197, 1.779, 16.166], [4.437, 8.377, 21.088], [0.1, 8.687, 17.221], [3.065, 8.377, 22.558], [8.331, 10.353, 18.425], [7.811, 6.747, 18.573], [8.708, 6.049, 14.214], [7.018, 3.124, 22.19], [7.124, 0.564, 12.746], [8.468, 3.262, 18.337], [8.213, 7.656, 15.272], [0.622, 1.376, 22.618], [2.006, 4.732, 18.115], [3.065, 4.874, 22.556], [9.685, 1.375, 21.091], [0.171, 2.202, 12.683], [5.874, 8.379, 22.618], [5.547, 3.124, 20.8], [4.172, 8.289, 19.021], [9.431, 1.477, 19.04], [2.192, 2.433, 16.767], [5.127, 9.998, 18.433], [3.024, 6.626, 20.602], [9.989, 3.593, 16.882], [5.549, 6.627, 20.804], [4.432, 1.374, 21.091], [0.624, 4.878, 22.616], [1.288, 2.481, 14.436], [8.273, 10.125, 20.607], [7.02, 10.125, 22.19], [9.683, 4.875, 21.091], [8.315, 8.375, 22.564], [3.43, 3.095, 18.302], [0.624, 8.372, 22.617], [0.329, 5.376, 17.362], [7.869, 0.642, 15.049], [7.7, 9.285, 14.25], [8.694, 9.455, 16.496], [0.662, 0.032, 17.024], [4.328, 4.847, 18.96], [8.272, 6.625, 20.608], [0.299, 6.624, 20.796], [5.873, 4.875, 22.615], [4.123, 1.286, 18.917], [9.634, 4.947, 18.965], [4.436, 4.875, 21.086], [5.871, 1.374, 22.617], [3.018, 3.121, 20.603], [3.064, 1.377, 22.566], [6.162, 1.79, 15.326], [8.269, 3.129, 20.606], [9.167, 6.831, 16.991], [5.551, 10.126, 20.798], [9.662, 1.178, 14.459], [4.091, 2.395, 14.852], [1.064, 7.054, 14.791], [0.795, 3.281, 11.119], [4.962, 2.914, 16.841], [2.604, 2.533, 15.261], [6.994, 9.507, 12.878], [5.067, 2.363, 15.685], [6.43, 7.302, 15.907], [0.328, 8.053, 15.169]]}, "structure_after_r2SCAN": {"cell_angstrom": [10.5, 10.5, 28.0], "elements": "O O O Si O O Si Si O O O O O O Si O O Si Si O O O Si O O Si Si Si Si O O O Si Si O O O O O O O O O Si O Si O O O O O O Si Si Si O Si O Si O Si O O Si O Si Si O O O O O O O Hf O O O Hf O O O Hf O O O O Hf Hf Hf O Hf Hf Hf O Hf Hf O Hf O Hf Hf O O O Hf Hf O O O O O Hf O O O Hf O O O Hf Hf O Hf O Hf Hf O O O O O O O O O Hf O O O O O O O O O C O O Be Be C O O", "tags": "0010101110110011100001100000111101010111100011001100110001111111000011002121222112111212221121211121112122122111121222122221211111122211222212121111111111", "positions_angstrom": [[1.993, 1.491, 8.976], [4.124, 2.274, 7.579], [2.82, 9.775, 13.045], [9.264, 4.665, 6.055], [8.649, 9.427, 10.445], [5.684, 2.677, 5.548], [4.454, 10.067, 9.591], [4.616, 2.212, 10.87], [5.25, 8.773, 10.037], [8.797, 4.752, 7.609], [6.286, 8.368, 12.329], [0.736, 5.585, 9.549], [2.145, 7.383, 8.039], [10.11, 0.345, 8.731], [7.036, 5.8, 10.454], [1.01, 0.646, 11.887], [3.755, 3.22, 9.892], [0.971, 0.713, 7.969], [4.201, 2.12, 5.973], [4.209, 0.537, 5.611], [8.827, 8.846, 6.064], [3.534, 1.584, 11.933], [8.602, 0.089, 9.318], [0.707, 1.694, 6.686], [6.186, 9.282, 6.044], [2.077, 8.446, 6.806], [9.853, 7.606, 6.374], [4.667, 9.713, 6.432], [5.03, 8.028, 15.88], [10.084, 5.196, 11.918], [8.214, 6.851, 9.958], [6.727, 4.66, 9.331], [0.854, 7.152, 9.004], [10.433, 4.471, 10.464], [7.365, 2.613, 7.678], [7.52, 5.347, 11.934], [4.688, 10.034, 8.02], [3.011, 10.001, 10.381], [1.955, 7.287, 13.759], [0.322, 8.009, 10.277], [4.369, 8.161, 14.413], [10.065, 7.369, 8.001], [2.804, 2.816, 5.4], [7.881, 3.848, 8.596], [5.142, 0.949, 10.012], [7.448, 1.825, 11.644], [1.689, 9.894, 7.411], [1.978, 3.761, 7.677], [9.113, 7.564, 12.252], [5.565, 6.371, 10.656], [3.549, 8.567, 6.131], [7.71, 10.076, 8.068], [3.24, 8.252, 13.303], [9.218, 7.951, 10.676], [2.926, 2.761, 8.546], [8.186, 3.61, 5.382], [1.425, 3.113, 6.292], [3.744, 7.587, 11.942], [8.854, 5.966, 12.612], [7.921, 1.305, 10.146], [5.227, 7.794, 11.302], [8.734, 2.563, 12.287], [6.046, 2.719, 11.499], [2.572, 0.266, 11.764], [9.304, 6.249, 5.638], [7.235, 2.443, 6.056], [7.643, 9.903, 6.457], [7.726, 0.898, 5.766], [9.096, 3.792, 9.764], [1.014, 5.985, 15.26], [0.268, 4.088, 5.721], [0.856, 7.983, 5.823], [8.382, 5.026, 22.462], [9.598, 8.668, 18.829], [1.838, 3.273, 22.086], [8.612, 1.63, 16.684], [8.38, 1.527, 22.458], [0.366, 10.274, 20.701], [9.753, 8.524, 20.987], [4.103, 6.972, 16.649], [6.737, 0.922, 18.337], [0.364, 3.276, 20.699], [3.269, 6.659, 18.38], [6.945, 8.705, 18.495], [7.302, 5.016, 18.124], [3.089, 10.281, 20.503], [1.409, 7.341, 17.696], [1.838, 10.274, 22.088], [1.839, 6.773, 22.082], [7.089, 6.774, 22.09], [5.08, 9.549, 16.466], [0.226, 1.887, 16.097], [4.505, 8.526, 20.985], [0.148, 8.784, 17.116], [3.133, 8.526, 22.454], [8.409, 10.497, 18.323], [7.875, 6.906, 18.481], [8.742, 6.01, 14.206], [7.085, 3.274, 22.087], [7.134, 0.612, 12.701], [8.502, 3.403, 18.246], [8.31, 7.709, 15.162], [0.69, 1.525, 22.514], [2.064, 4.857, 18.031], [3.133, 5.024, 22.453], [9.752, 1.524, 20.987], [0.195, 2.238, 12.644], [5.941, 8.528, 22.515], [5.614, 3.273, 20.697], [4.235, 8.437, 18.914], [9.504, 1.636, 18.933], [2.211, 2.554, 16.699], [5.208, 10.142, 18.342], [3.091, 6.776, 20.499], [10.011, 3.71, 16.779], [5.617, 6.776, 20.7], [4.5, 1.524, 20.987], [0.692, 5.027, 22.512], [1.321, 2.565, 14.363], [8.34, 10.275, 20.504], [7.088, 10.274, 22.087], [9.75, 5.025, 20.987], [8.383, 8.524, 22.46], [3.493, 3.236, 18.202], [0.692, 8.522, 22.513], [0.382, 5.468, 17.28], [7.908, 0.69, 14.982], [7.746, 9.329, 14.168], [8.742, 9.547, 16.39], [0.684, 0.133, 16.948], [4.387, 4.99, 18.855], [8.339, 6.774, 20.504], [0.367, 6.774, 20.693], [5.94, 5.024, 22.512], [4.199, 1.437, 18.814], [9.7, 5.071, 18.876], [4.504, 5.024, 20.983], [5.939, 1.524, 22.513], [3.086, 3.27, 20.5], [3.131, 1.526, 22.462], [6.202, 1.868, 15.252], [8.336, 3.278, 20.503], [9.238, 6.948, 16.91], [5.619, 10.275, 20.694], [9.694, 1.236, 14.39], [4.104, 2.388, 14.778], [1.097, 7.11, 14.715], [0.829, 3.266, 11.046], [4.998, 3.053, 16.714], [2.63, 2.608, 15.198], [7.023, 9.563, 12.818], [5.097, 2.435, 15.588], [6.541, 7.387, 15.865], [0.331, 8.108, 15.047]]}, "run_times": ["melt and quench of 2 cells with the learned potential PET-MAD, 64 runs (154 atoms): 2,190 to 4,213 s each on 4 vCPUs (AMD EPYC, Intel Xeon).", "r²SCAN relaxation, 121 runs (154 atoms): 111 to 4,008 s each on 16 vCPUs (AMD EPYC, Intel Xeon).", "HSE06 single point, 4 runs (154 atoms): 328 to 388 s each on 16 vCPUs (AMD EPYC)."]}